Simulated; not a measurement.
{"formula": "RhBO3", "space_group": "R-3c", "property": "Seebeck coefficient against doping and temperature", "of": {"carriers": "electrons"}, "method": {"name": "Boltzmann equation at a constant relaxation time, on HSE06's bands with spin–orbit coupling, as our own script fitted them to its levels and r²SCAN's", "program": "The DFT code and BoltzTraP2 26.3.1"}, "notes": ["BoltzTraP2 interpolated the bands from 165 k-points that symmetry leaves distinct, and misses further points near the edges by about 1 meV.", "Each mass is that of one parabolic band with as many electrons and the same conductivity or Seebeck coefficient.", "The values without an axis are for grains of all orientations side by side.", "While one sign of carrier conducts, the coefficient depends on how the relaxation time changes with energy, and not on its length. The second set of values has scattering in proportion to the density of states, which in doped crystals missed measurements by more, nearly always falling short, and sometimes had the wrong sign.", "Doping only moves the Fermi level in the static crystal's bands, which is crude at 10²¹ per cm³. Phonon drag and polarons are left out, and whether the crystal can be so doped or so heated isn't calculated.", "The remaining notes are on the crystal's structure and ground state.", "In our tests on compounds of Rh, Ir, Pd, Pt or Au with oxygen or a halogen, the gap in r²SCAN was typically 30 to 50% narrower than HSE06's, which may itself be too wide."], "caution": "Some of these results are doubtful; see the notes after them.", "values": {"net_doping_per_cm3": [1e+18, 1e+19, 1e+20, 1e+21], "seebeck_coefficient_microvolt_per_K": {"300 K": [-666, -468, -276, -125], "600 K": [-782, -584, -388, -204], "900 K": [-835, -636, -439, -245]}, "seebeck_coefficient_with_scattering_by_density_of_states_microvolt_per_K": {"300 K": [-590, -393, -202, -52], "600 K": [-700, -502, -306, -134], "900 K": [-770, -572, -375, -191]}, "seebeck_coefficient_by_axis_microvolt_per_K": {"a": {"300 K": [-664, -466, -274, -122], "600 K": [-777, -579, -382, -199], "900 K": [-829, -631, -433, -240]}, "c": {"300 K": [-671, -474, -282, -134], "600 K": [-794, -596, -399, -216], "900 K": [-846, -647, -450, -256]}}, "conductivity_over_relaxation_time_1e18_per_ohm_m_s": {"300 K": [0.018, 0.18, 1.8, 16], "600 K": [0.015, 0.15, 1.5, 14], "900 K": [0.013, 0.13, 1.3, 13]}, "conductivity_over_relaxation_time_by_axis_1e18_per_ohm_m_s": {"a": {"300 K": [0.019, 0.19, 1.9, 17], "600 K": [0.016, 0.16, 1.5, 14], "900 K": [0.013, 0.13, 1.3, 13]}, "c": {"300 K": [0.016, 0.16, 1.6, 15], "600 K": [0.014, 0.14, 1.4, 14], "900 K": [0.013, 0.13, 1.3, 13]}}, "fermi_level_above_the_conduction_band_bottom_eV": {"300 K": [-0.13, -0.07, -0.01, 0.08], "600 K": [-0.33, -0.21, -0.09, 0.04], "900 K": [-0.56, -0.38, -0.2, -0.01]}, "conductivity_mass_in_electron_masses": {"300 K": [1.6, 1.6, 1.6, 1.8], "600 K": [1.8, 1.8, 1.9, 2.0], "900 K": [2.1, 2.1, 2.1, 2.2]}, "seebeck_mass_in_electron_masses": {"300 K": [3.8, 3.8, 3.9, 4.8], "600 K": [4.7, 4.7, 4.7, 5.0], "900 K": [4.7, 4.7, 4.7, 4.7]}, "highest_power_factor_over_relaxation_time_1e10_W_per_m_K2_s": {"300 K": 25, "600 K": 60, "900 K": 77}, "doping_at_that_power_factor_per_cm3": {"300 K": 1e+21, "600 K": 1e+21, "900 K": 1e+21}, "seebeck_coefficient_at_that_power_factor_microvolt_per_K": {"300 K": -125, "600 K": -204, "900 K": -245}, "gap_of_these_bands_eV": 3.13}, "structure": {"cell": {"a": 4.651, "c": 14.433}, "sites": [["Rh", "6b", 0, 0, 0], ["B", "6a", 0, 0, 0.25], ["O", "18e", 0.295, 0, 0.25]], "relaxed_in": "r²SCAN", "starting_structure": "a calculated one from the Materials Cloud three-dimensional crystals database, as copied in the data set Massive Atomic Diversity"}, "ground_state": {"method": "r²SCAN", "program": "dft", "energy_above_hull_meV_per_atom": 0, "magnetic_order": "none"}, "notes_on_the_results": {"notes": ["The bands are r²SCAN's, corrected by a fit to HSE06's own levels at 51 k-points. Near the edges the fit misses a point that is left out of it by about 4 meV, on average.", "The bands have a gap of 3.13 eV, against a gap of 1.58 eV in r²SCAN with spin–orbit coupling.", "Within 0.3 eV of their bottom, the conduction bands have minima at the zone-boundary point k = (0, 0.5, 1) (3 valleys) and at a point near k = (0, 0.11, 0.01) (one valley, 0.28 eV higher). Here k is in the reciprocal axes of the conventional cell. Valleys with a barrier of under 15 meV between them count as one.", "The highest power factor is sought among the dopings of 10¹⁷ to 10²¹ per cm³ that give the coefficient the carriers' own sign, and leave the Fermi level within 0.5 eV of the gap. At 300, 600 and 900 K it is still rising at one of those limits."], "on_the_method": {"known_error": "In our only tests with gaps over 1 eV in r²SCAN, on three oxides and TiCoSb, whose gaps reach 2.2 eV, it fell short of all 14 measured coefficients, typically by a third."}}, "run_times": {"this_property": ["r²SCAN+SOC single point with band energies, 2 runs (10 atoms, 100 k-points): 8 s (bands at 55 k-points) and 20 s (bands at 168 k-points) on 16 vCPUs (AMD EPYC).", "r²SCAN+SOC single point with band energies, 2 runs (10 atoms, 100 k-points): 10 s (bands at 4 k-points) and 11 s (bands at 13 k-points) on 4 vCPUs (AMD EPYC).", "Gaussian-process model of a hybrid's correction to the bands, 3 runs: 1 to 2 s each on 4 vCPUs (AMD EPYC), summing to 4 s.", "HSE06+SOC single point with band energies, 2 runs (10 atoms, 4×4×4 k-mesh, light settings): 49 s (bands at 17 k-points) and 50 s (bands at 21 k-points) on 16 vCPUs (AMD EPYC).", "BoltzTraP2, band interpolation and Boltzmann transport (10 atoms, 9 bands, 165 irreducible k-points): 6 s on 4 vCPUs (AMD EPYC).", "BoltzTraP2, band interpolation and search for valleys (10 atoms, 9 bands, 165 irreducible k-points): 3 s on 4 vCPUs (AMD EPYC).", "Together these used 36 vCPU-minutes."]}}